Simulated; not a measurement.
{"formula": "USi2", "space_group": "I4_1/amd", "property": "electric field gradients and quadrupole couplings", "method": {"name": "r²SCAN", "program": "dft", "known_error": "In our tests on 74 crystals, none a known magnet or with a U, 83 quadrupole couplings lay typically 10% from the measured ones, but small ones can be far off, and in four salts with nearly degenerate d orbitals Fe's Mössbauer splittings were mostly 1.6 to 3 times too large."}, "notes": ["The gradients are for atoms at rest. Vzz is the tensor's principal value of largest size.", "Spin–orbit coupling is left out, which can move the gradients at and beside U. In our tests it moved some heavy elements' by next to nothing, and Bi's in Bi₂Se₃ by over half.", "The remaining notes are on the crystal's structure and ground state.", "A real form can lie above another if it is made at high pressure or temperature. DFT can also misrank two forms, as r²SCAN puts rutile above anatase, and hcp Co above bcc.", "A partly filled 5f shell has several states in r²SCAN, and a calculation can end in one that is up to 0.1 eV per atom above the lowest, with another gap and another ranking of the magnetic orders. In our tests, r²SCAN's volumes for metals with moments on uranium ran from 4% too small to 7% too large.", "DFT can miss strong correlation in the 5f bands of uranium, so the real states at the Fermi level may be quite different.", "r²SCAN can give a metal moments that are too large, or that the real one lacks, and can choose the wrong order."], "caution": "The crystal's structure or ground state is in some doubt; see the notes after the results.", "values": {"sites": {"U": {"Vzz_1e21_V_per_m2": null}, "Si": {"Vzz_1e21_V_per_m2": -2.59, "asymmetry": 0.33, "Vzz_axis": "at right angles to c"}}}, "structure": {"origin_choice": 2, "cell": {"a": 3.949, "c": 14.396}, "sites": [["U", "4a", 0, 0.75, 0.125], ["Si", "8e", 0, 0.25, 0.2929]], "relaxed_in": "r²SCAN", "starting_structure": "a calculated one from the Materials Project"}, "ground_state": {"method": "r²SCAN", "program": "dft", "energy_above_hull_meV_per_atom": 11, "magnetic_order": "antiferromagnetic", "kind_of_order_is_decided_in_this_method": false}, "notes_on_the_results": {"notes": ["In 10²¹ V/m², Vzz comes out as +12.2 (asymmetry 0.19) at U. That isn't given as a value, since the f shell may be partly filled, and this calculation can't be relied on for which of its orbitals are filled.", "By Löwdin's projections, Si's p orbital along the axis of Vzz holds 1.04 electrons, and the two across it 0.87 each on average. These counts move charge from anions to cations, so they compare only between sites with like neighbours, and to about 0.03 electron. In our tests an imbalance of under 0.2 electron followed the gradient poorly.", "The gradients are those of the magnetic state, whose order, uneven filling of the orbitals or slight distortion can give a site a gradient or an asymmetry that the structure's symmetry forbids. Where it makes a site's atoms differ, the largest is given. Vzz runs from −2.59 to −2.51 at Si.", "The remaining notes are on the crystal's structure and ground state.", "The crystal lies 11 meV per atom above another structure of this formula, a measured one (COD 1539905) in space group P6/mmm.", "The ground state's moments on uranium are the spins alone, without the orbital moments that spin–orbit coupling brings. The real moments on uranium, and their order, may be quite different, and in many such metals they vanish.", "The magnetic order is undecided, since the lowest states are too close to rank with confidence.", "In its magnetic order, a distortion strains the crystal by up to 1.1% and shifts atoms by up to 0.02 Å, which is averaged out in the structure that is given."]}, "run_times": {"this_property": ["r²SCAN single point with electric field gradients, 2 runs (24 atoms, spin-polarised): 5.0 min (240 k-points) and 6.8 min (420 k-points) on 16 vCPUs (AMD EPYC).", "r²SCAN single point (24 atoms, 288 k-points, spin-polarised): 6.8 min on 16 vCPUs (AMD EPYC).", "Together these used 5.0 vCPU-hours."]}}